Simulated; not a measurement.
{"formula": "Pt3AgP", "space_group": "C2/m", "property": "optical response and colour of a metal", "method": {"name": "r²SCAN", "program": "dft", "known_error": "In our tests on 21 metals, its reflectance near 633 nm missed the measured one by 4 percentage points in the median, but by 19 to 28 in copper, TiN and AuAl₂, and in an earlier test by 38 in VN."}, "notes": ["The spectrum is that of independent particles, without local fields or spin–orbit coupling. The free electrons' damping isn't calculated, but taken as 0.1 eV. The transitions between bands are smeared by 0.1 eV, and their lifetimes, which would smooth peaks and dips, are left out.", "A reflectance is a flat surface's at normal incidence, and the colour is that of its mirror reflection in daylight. They and ε are means over polarisations. The film is free-standing and has that mean ε, and the sunlight is AM1.5G. The sphere is far smaller than the wavelength, and a value for a range is a mean over photon energy.", "r²SCAN puts the filled d bands of Ag too high, so any transitions from them begin too low, in a true metal by some tenths of an eV.", "The lowest plasmon is taken as the first energy at which ε₁ rises through zero with an ε₂ under 2, or under 5 if that zero is sharp."], "structure": {"cell": {"a": 11.559, "b": 5.671, "c": 5.338, "beta": 107.69}, "sites": [["Pt", "4i", 0.0292, 0, 0.2706], ["Pt", "8j", 0.1957, 0.241, 0.7103], ["Ag", "4i", 0.4551, 0, 0.7225], ["P", "4i", 0.1647, 0, 0.0416]], "relaxed_in": "r²SCAN", "starting_structure": "a calculated one from the Alexandria database"}, "values": {"unscreened_plasma_energy_of_free_electrons_eV": 4.27, "least_unscreened_plasma_energy_over_polarisations_eV": 3.85, "polarisation_of_plasmon_and_onset": "in the direction in which the crystal conducts best", "lowest_plasmon_eV": null, "interband_onset_eV": null, "reflectance_percent": {"450 nm": 45, "550 nm": 50, "633 nm": 53, "650 nm": 54}, "permittivity_at_633_nm": {"ε1": -2.0, "ε2": 16}, "interband_ε2": {"0.5 eV": 32, "0.75 eV": 36, "1 eV": 40, "1.25 eV": 31, "1.5 eV": 22, "2 eV": 16, "3 eV": 9.8, "5 eV": 8.2}, "plasmonic_quality_−ε1/ε2_at_633_nm": 0.12, "colour_CIELAB": {"L*": 76, "a*": 0, "b*": 6, "C*": 6}, "sunlight_absorbed_by_an_opaque_piece_percent": 43, "daylight_through_a_10_nm_film_percent": 30, "width_of_hyperbolic_range_eV": 0.0, "absorption_of_a_small_sphere_in_water_um2_per_um3": {"400 to 700 nm": 20, "700 to 1350 nm": 5.5}, "mean_interband_ε2_from_800_to_2500_nm": 33}, "ground_state": {"method": "r²SCAN", "program": "dft", "energy_above_hull_meV_per_atom": 28, "magnetic_order": "none"}, "notes_on_the_results": {"notes": ["The free electrons' plasma energy is 4.27 eV (4.9 along a, 4.1 along b and 3.9 perpendicular to the ab plane). The plasmon is given for light polarised in the direction in which the crystal conducts best. That polarisation's ε₁ first rises through zero at 2.77 eV, but with an ε₂ of 9.4 that is too damped to count as a plasmon. That polarisation has no plasmon up to 24 eV.", "Up to 8 eV, the mean ε₂ of the transitions between bands has a local peak of 42 at 0.9 eV. For light polarised in the direction in which the crystal conducts best, the ε₂ of the transitions between bands is already over 1 at 0.3 eV, the lowest energy that is looked at, so no onset is given.", "At 633 nm, depending on the polarisation, the reflectance runs from 51 to 54%, a contrast of 3 points.", "The absorption of a small sphere of it in water has no strong, clear peak between 0.5 and 5 eV, but rises to 49 μm² per μm³ by 5 eV. The sphere's plasmon needs ε₁ near −3.5 and a small ε₂.", "From 5.31 eV to 6.18 eV, ε₁ is negative for one polarisation and positive for another, and that is the widest of several such stretches. But to count as hyperbolic it has to be larger in size than ε₂ in both, and no such range is 0.05 eV wide. Within that stretch it comes nearest at 5.93 eV, where ε is −0.57 + 7.3i at 23° from a and 0.61 + 7.9i at 41° from c."]}, "run_times": {"this_property": ["r²SCAN single point with independent-particle optics (10 atoms, 384 k-points, 159 bands, k·p interpolation between the k-points): 65 s on 16 vCPUs (AMD EPYC)."]}}